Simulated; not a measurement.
{"formula": "K2MoI2Cl4", "space_group": "C2/m", "property": "relaxed structure and formation energy", "method": {"name": "r²SCAN+U+rVV10 (U = 2.7 eV on Mo)", "program": "dft", "known_error": "On oxides and halides with a U in our tests, it missed measured formation enthalpies by 0.03 eV per atom and volumes by 2% on average. Its competing phases and elements may have used any of our builds. Put on one zero, their energies agreed within 0.13 meV per atom in nine of ten, but about one magnetic run in fifty ended in another state."}, "notes": ["A learned potential took the relaxation's first steps, and DFT finished it. No distortion of lower symmetry was looked for, except any that an order of spins or orbitals brings, so the crystal may be unstable against one.", "The values with spin–orbit coupling rest on a further run, with no atom moved and the spins started along c. All the others leave it out.", "The hull is built from a list of measured and predicted phases of these elements, in the same method. Most of those were relaxed by a learned potential and then loosely by DFT, which in a few left the potential's cell as it was.", "The energies of the metals with a U, and of O₂, F₂ and Cl₂, each have a shift that is fitted to measured formation enthalpies.", "The formation energy is relative to bcc K, Mo's fitted energy, solid I₂ and Cl₂'s fitted energy.", "Our list of phases has no other structure of this formula, so none was compared.", "Its gap is called direct or indirect in the zone of the magnetic cell, which is twice as large as the crystal's primitive cell and folds its bands.", "r²SCAN+U+rVV10 can choose the wrong magnetic order, or give one to a crystal that really has none."], "caution": "Some of these results are doubtful; see the notes after them.", "structure": {"cell": {"a": 12.993, "b": 7.074, "c": 7.261, "beta": 123.14}, "sites": [["K", "4i", 0.2503, 0, 0.8045], ["Mo", "2a", 0, 0, 0], ["I", "4i", 0.2534, 0, 0.3221], ["Cl", "8j", 0.032, 0.2377, 0.8035]], "relaxed_in": "r²SCAN+U+rVV10 (U = 2.7 eV on Mo)", "before_relaxation": {"source": "a calculated one from the Alexandria database", "space_group": "C2/m", "cell": {"a": 12.892, "b": 7.376, "c": 7.729, "beta": 123.44}, "sites": [["K", "4i", 0.2551, 0, 0.8037], ["Mo", "2a", 0, 0, 0], ["I", "4i", 0.2493, 0, 0.3281], ["Cl", "8j", 0.043, 0.2302, 0.8277]]}}, "values": {"formation_energy_eV_per_atom": -1.398, "energy_above_hull_meV_per_atom": 98, "band_gap_eV": 0.86, "gap_is_direct": true, "least_direct_gap_eV": 0.86, "density_g_per_cm3": 3.39, "volume_Å3_per_atom": 31.05, "magnetic_order": "antiferromagnetic", "kind_of_order_is_decided_in_this_method": true, "net_moment_μB_per_formula_unit": 0.0, "formation_energy_with_spin_orbit_eV_per_atom": -1.393, "band_gap_with_spin_orbit_eV": 0.74, "dimensions_of_bonding": 3, "is_polar": false, "nearest_neighbours_Å": {"Mo–Cl": 2.38, "Mo–I": 2.81, "K–Cl": 3.28}, "neighbours": {"K": "4 Cl (2 at 3.28 and 2 at 3.29 Å) and 4 I (1 at 3.52, 2 at 3.65 and 1 at 3.74 Å)", "Mo": "4 Cl at 2.38 Å and 2 I at 2.81 Å [MoCl₄I₂ octahedron]", "I": "1 Mo at 2.81 Å and 4 K (1 at 3.52, 2 at 3.65 and 1 at 3.74 Å)", "Cl": "1 Mo at 2.38 Å and 2 K at 3.28 and 3.29 Å"}, "lowest_mixture_of_other_formulas": [{"formula": "K3MoCl6", "space_group": "P2_1/c", "share_of_atoms": 0.741, "formation_energy_eV_per_atom": -1.921, "structure_is_from": "the Materials Project"}, {"formula": "MoI3", "space_group": "C2/m", "share_of_atoms": 0.148, "formation_energy_eV_per_atom": -0.493, "structure_is_by_analogy": true}, {"formula": "I2", "share_of_atoms": 0.111}], "energy_above_that_mixture_meV_per_atom": 98}, "notes_on_the_results": {"notes": ["Occupations of the d shells' natural orbitals, out of 1 for each spin, with U = 2.7 eV on Mo: Mo, majority 0.99 × 2, 0.49, 0.46, 0.28 and minority 0.43, 0.39, 0.19, 0.14 × 2.", "The electrons with a U may settle in several states, and this is the lowest that a search found in this cell.", "The gap in r²SCAN+U+rVV10 may be too narrow, but a U on Mo or W can also open a gap in a crystal that is really a metal."]}, "run_times": {"relaxation_and_ground_state": ["The learned potential PET-MAD, first guess at the structure, which DFT may not use (9 atoms): 12 s on 4 vCPUs (AMD EPYC).", "r²SCAN+U+rVV10 single point, 8 runs: from 15 s (9 atoms, 48 k-points, light settings) to 43 s (9 atoms, 36 k-points, spin-polarised) on 4 vCPUs (Intel Xeon), summing to 3.4 min.", "r²SCAN+U+rVV10 single point, 8 runs (spin-polarised): from 12 s (18 atoms, 24 k-points, light settings) to 24 s (18 atoms, 72 k-points) on 16 vCPUs (Intel Xeon), summing to 2.3 min.", "r²SCAN+U+rVV10 search for the lowest filling of the orbitals, 2 runs (spin-polarised, light settings): 51 s (18 atoms, 4 k-points) and 4.2 min (9 atoms, 2×2×2 k-mesh) on 4 vCPUs (Intel Xeon).", "r²SCAN+U+rVV10 relaxation (9 atoms, 72 k-points, spin-polarised, 7 steps): 12 s on 16 vCPUs (AMD EPYC).", "r²SCAN+U+rVV10 single point with band energies, 4 runs (18 atoms, spin-polarised): from 23 s (24 k-points, bands at 13 k-points) to 52 s (72 k-points, bands at 92 k-points) on 16 vCPUs (Intel Xeon), summing to 2.3 min.", "r²SCAN+U+rVV10+SOC single point with band energies, 2 runs (18 atoms, 24 k-points): 64 s (bands at 13 k-points) and 88 s (with a search for the band edges over many further k-points) on 16 vCPUs (Intel Xeon).", "Together these used 2.5 vCPU-hours."]}}